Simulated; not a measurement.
{"title": "Co-reactant's ligand exchange, on α-cristobalite SiO₂(101) with 4.9 single silanols per nm²: first Si₂Cl₆ binds at O–H and loses Cl as HCl; then H₂O replaces the grafted group's Cl with OH, releasing HCl; and in this step H₂O replaces the grafted group's Cl with OH, releasing HCl", "sort": "co-reactant's ligand exchange", "process": "Steps of this sort occur in a co-reactant's half-cycle of atomic layer deposition. These molecules and this surface are one of many combinations that were calculated for comparison, and need not be a working process.", "equation": "O–Si(SiCl₃)Cl(OH)* + H₂O → O–Si(SiCl₃)(OH)₂* + HCl", "notation": "A star marks what is bound to the surface. The atoms before a grafted atom count the surface's hydrogens that its ligands have taken, and it may be bonded to more. SiCl₃ is trichlorosilyl.", "surface": "α-cristobalite SiO₂(101) with 4.9 single silanols per nm², carrying the product of O–H* + Si₂Cl₆ → O–Si(SiCl₃)Cl₂* + HCl, and then of O–Si(SiCl₃)Cl₂* + H₂O → O–Si(SiCl₃)Cl(OH)* + HCl. Its Si atom is bonded to one O of the face's own", "molecules": ["Si₂Cl₆, hexachlorodisilane (HCDS)", "H₂O, water", "HCl, hydrogen chloride"], "series": [{"series": "on α-cristobalite SiO₂(101) with 4.9 single silanols per nm²: first a precursor of Si binds at O–H and loses Cl as HCl; then H₂O replaces the grafted group's Cl with OH, releasing HCl; and in this step H₂O replaces the grafted group's Cl with OH, releasing HCl", "what_changes": "the rest of the precursor", "here": "Si₂Cl₆"}, {"series": "on α-cristobalite SiO₂(101) with 4.9 single silanols per nm²: H₂O replaces one Cl of grafted Si₂Cl₆ after another", "what_changes": "the number of ligands already replaced", "here": 1}], "method": {"slab": "The slab was cut from the bulk crystal, with two sheets of tetrahedra. Its lowest layers are held at the bulk's places, and their cut bonds are capped with H. Its top was annealed with the learned potential PET-MAD-S 1.6, and r²SCAN+rVV10 then chose among several forms. The cell has r²SCAN+rVV10's own lattice constants. For this record DFT relaxed all but the 40 held atoms of the slab's 119 (Si₃₄H₁₆O₆₅Cl₄), in a periodic cell of 12.86 by 12.86 Å at 99° (1.63 nm²) that is 25 Å high. Any DFT that went into making the slab beforehand, as for its lattice constants, was done in our DFT code, another plane-wave PAW code.", "dft": "Plane-wave PAW DFT in VASP 6.6.1, with a cutoff of 500 eV, the Γ point alone, Gaussian smearing of 0.01 eV and a dipole correction. Each gas is one molecule in a box, at the same cutoff. The PAW datasets are VASP's Cl_h, H_GW, O_GW_new and Si, whose projectors are applied in real space on slabs. Structures were converged on r²SCAN+rVV10's own forces, to 0.03 eV/Å unless a doubt says otherwise, by our optimiser, in which a learned potential only chooses the next point. Each energy is then a single point from a fresh start, with its total moment held at a whole number. Where a closed shell on a slab had orbitals that polarise easily, or a narrow gap, a start with opposed moments was tried too, and a triplet if that won, if the gap was narrow or, in r²SCAN+rVV10, if one atom had filled and empty levels close together. A molecule with a small gap was tried at other total moments. Other methods began from r²SCAN+rVV10's moments, and on a slab kept an open shell's total. The lowest state is given, and that search can miss a lower one. The values in HSE06-D3(BJ), rev-vdW-DF2 and RPBE are such single points on r²SCAN+rVV10's structures, and not those methods' own minima or saddles. RPBE has no dispersion term, so can put a state that dispersion binds, as it does a large adsorbed molecule, far too high. Short launches in RPBE start each run, seed its spins, and print the charges of r²SCAN+rVV10's orbitals, which they then hold still. Their energies and forces, of which VASP can warn, aren't used.", "search": "Paths were searched with the potential PET-MAD (PET-MAD-S 1.6, learned from r²SCAN without spin), with D3(BJ) added. From 3 choices of reacting atoms it relaxed 224 poses with the bonds half made, tried to climb from 32 of them to saddles, and drove the bonds from 20 other starts, and found 22 paths, repeats included. The choices were of these sorts: at the grafted Si, with the molecule's hydrogen going straight to the Cl; at the grafted Si, with the molecule's proton passed on by an OH bonded to one Si. A second learned potential made 164 further searches for saddles and relaxed 200 poses of the adsorbed gas. 4 of the lowest paths were then tried in DFT. The record gives one that runs downhill from the gas if there is one, and otherwise the lowest, preferring those without side reactions. Each saddle has a negative curvature in DFT, and was followed down on both sides. A lower path, or another reaction altogether, may exist. Any barrier between the gas and the path's start wasn't searched for in DFT.", "clusters": "A value “on a cluster” is the slab's in HSE06-D3(BJ), plus the named method's less HSE06-D3(BJ)'s on H11ClO4Si3, which is cut from each structure around the reacting atoms, with H on its 7 cut bonds. A gas is its own cluster. Those runs are PySCF's, all-electron and scalar-relativistic (X2C), with density fitting and no counterpoise correction. The functionals are in x2c-TZVPPall with added diffuse functions, and the VV10 and rVV10 terms are evaluated on densities that were converged without them. CCSD(T) is on restricted Hartree–Fock orbitals in x2c-TZVPPall, with a frozen core, and without the empty natural orbitals that MP2 and HSE06 hardly fill. MP2 adds those orbitals and the step to x2c-QZVPPall with diffuse functions, without extrapolating. Whatever the cluster leaves out, such as most of a molecule's binding by dispersion, stays the hybrid's. As a test of the cut, the change from r²SCAN+rVV10 to HSE06-D3(BJ) in the reaction energy differs by 0.03 eV between cluster and slab, or 27% of that value. In six other cases, ωB97M-V's values on a cluster lay a mean 0.07 eV (6%) from its values on the whole slab in our DFT code, mostly binding more, and 0.19 eV (25%) for one adsorption.", "zero_point_terms": "They are harmonic, from the vibrations of 12 atoms at and around the reacting bonds, with all the others held. Each is for r²SCAN+rVV10's own states, and needn't suit a method whose value is between others. DFT's are from central differences of 0.03 Å, which soften the turning of an X–H, so that a free H₂'s or HF's reads up to about 200i cm⁻¹. "}, "known_errors": ["This sort of step missed our check against measurements. Against 4 measured apparent activation energies, of silanes with silica's OH and of water with Al–CH₃, with zero-point terms added, r²SCAN+rVV10 was off by 0.27 eV on average (31% of their mean size), and too low in 2. On the same structures the error was 0.26 eV (30%) in HSE06-D3(BJ), 0.28 eV (33%) in rev-vdW-DF2, 0.48 eV (56%) in RPBE. Of 5 differences over 0.3 eV between those cases, r²SCAN+rVV10 had the right sign in 3, and was off by 0.45 eV (55%) on average. One reference was measured in supercritical CO₂, and one is our slope through two measured rates. No barrier of a metal precursor, or on a nitride, was checked. As a rough test of energies, one molecule's ligand exchanges in r²SCAN+rVV10 released this share of a whole cycle's measured heat, which includes the film's condensation: 72% for Al₂O₃. These checks, and any counts of repeated searches, are from calculations in our DFT code, another code. On our DFT code's structures for 81 cases, VASP's barriers and energies differed from that code's by a mean 0.016 eV in r²SCAN+rVV10 (1.4% of their mean size), by 0.009 eV or less in HSE06-D3(BJ) and RPBE (under 1%), and by 0.031 eV in rev-vdW-DF2 (3%). In the 38 quickest of 64 cases that were repeated whole, r²SCAN+rVV10's values differed by a median 0.013 eV (1%). But three of those searches ended with another path or site, and had values up to fourfold, or 1.5 eV, apart.", "In 97 random steps of this kind, searched with one potential, a second search with twice the tries found a path more than 0.1 eV lower, or one with no barrier, in 16, where barriers averaged 0.9 eV. Three slower ones hadn't ended, and neither search can find a mechanism that wasn't among its routes.", "In our DFT code, a finer k-mesh moved barriers and reaction energies by under 0.01 eV on average (under 1%), and by 0.17 eV at most.", "Energies are electronic ones, extrapolated to no smearing, with no zero-point, thermal or entropy terms and no spin–orbit coupling. They hold for this slab and coverage, and the slab's size wasn't varied for this case."], "doubts": ["Some of these results are doubtful; see the notes after them."], "reacting_bonds": {"site_and_mechanism": "at the grafted Si, with the molecule's proton passed on by an OH bonded to one Si", "bonds_to_form": ["Si112–O120", "H121–O97", "H101–Cl117"], "bonds_to_break": ["O120–H121", "O97–H101", "Si112–Cl117"]}, "outcome": "One saddle was found on the path.", "values": [{"quantity": "barrier", "definition": "The energy of the saddle less that of the adsorbed complex. The path itself starts 0.95 eV above the latter, and no barrier between those two was calculated.", "eV": null}, {"quantity": "saddle's energy from the gas", "definition": "The energy of the saddle less that of the reactants apart. It's negative where the saddle lies below the gas's level.", "eV": null}, {"quantity": "reverse barrier", "definition": "The energy of the saddle less that of the path's end.", "eV": null}, {"quantity": "adsorption energy", "definition": "The energy of the adsorbed complex less that of the reactants apart. It's negative where the gas binds, before it reacts. Only places near the reacting sites were searched.", "eV": {"r²SCAN+rVV10": -0.78, "CCSD(T) on a cluster": -0.75, "HSE06-D3(BJ)": -0.75, "rev-vdW-DF2": -0.73, "RPBE": -0.43, "ωB97M-V on a cluster": -0.76}, "agreement": "The slab's 3 methods with dispersion agree on the sign, and span 0.05 eV, or 6% of r²SCAN+rVV10's value. RPBE, without dispersion, has the same sign as r²SCAN+rVV10.", "zero_point_term_to_add_eV": {"r²SCAN+rVV10": 0.11}}, {"quantity": "reaction energy", "definition": "The energy of the products apart less that of the reactants apart. It's negative where the step releases energy. The surface after was relaxed from this path's end, and may not be in its lowest form.", "eV": {"r²SCAN+rVV10": -0.1, "CCSD(T) on a cluster": -0.09, "HSE06-D3(BJ)": 0.0, "rev-vdW-DF2": -0.05, "RPBE": -0.27, "ωB97M-V on a cluster": -0.08}, "agreement": "The slab's 3 methods with dispersion span 0.10 eV. RPBE, without dispersion, has the same sign as r²SCAN+rVV10.", "zero_point_term_to_add_eV": {"r²SCAN+rVV10": -0.04}}, {"quantity": "reaction energy to the lowest product found", "definition": "The same equation's energy, to the lowest product of a separate search over sites and conformers, which a learned potential proposed and DFT relaxed. No path to that product was calculated. This case's series take this value. Its route or site, before it relaxed: at the grafted Si, with the molecule's proton passed on by an OH bonded to one Si. In it O98 is bonded to H121 and Si74; Si112 is bonded to O105, O120, O118 and Si114; O120 is bonded to H122 and Si112; H121 is bonded to O98.", "eV": {"r²SCAN+rVV10": -0.16, "HSE06-D3(BJ)": -0.05, "rev-vdW-DF2": -0.1, "RPBE": -0.3}, "agreement": "The slab's 3 methods with dispersion agree on the sign, and span 0.11 eV, or 69% of r²SCAN+rVV10's value. RPBE, without dispersion, has the same sign as r²SCAN+rVV10."}, {"quantity": "reaction energy before anything leaves", "definition": "The energy of the path's end less that of the reactants apart.", "eV": {"r²SCAN+rVV10": -0.49, "CCSD(T) on a cluster": -0.37, "HSE06-D3(BJ)": -0.4, "rev-vdW-DF2": -0.4, "RPBE": -0.3, "ωB97M-V on a cluster": -0.36}, "agreement": "The slab's 3 methods with dispersion agree on the sign, and span 0.09 eV, or 18% of r²SCAN+rVV10's value. RPBE, without dispersion, has the same sign as r²SCAN+rVV10.", "zero_point_term_to_add_eV": {"r²SCAN+rVV10": 0.01}}, {"quantity": "desorption energy of what leaves", "definition": "The energy of the products apart less that of the path's end. It includes the surface's relaxation afterwards, and no barrier to it was searched for.", "eV": {"r²SCAN+rVV10": 0.39, "CCSD(T) on a cluster": 0.27, "HSE06-D3(BJ)": 0.39, "rev-vdW-DF2": 0.35, "RPBE": 0.03, "ωB97M-V on a cluster": 0.28}, "agreement": "The slab's 3 methods with dispersion agree on the sign, and span 0.04 eV, or 10% of r²SCAN+rVV10's value.", "zero_point_term_to_add_eV": {"r²SCAN+rVV10": -0.05}}], "notes": ["No rate is given, since the barrier or the vibrations that were calculated don't support one.", "HSE06-D3(BJ)'s exact exchange is on VASP's coarser grid (PRECFOCK = Fast). "], "states": {"about": "All of these are r²SCAN+rVV10's, unless a key names another method. An atom's number is its place in the cell, and a bonded neighbour is any atom within about 1.3 times the sum of the covalent radii, which at a saddle can be a mere contact. Energies count from the surface before the step, with any arriving gas far away. An imaginary wavenumber is from DFT's curvature along a direction that the optimiser's model gave, so its size is roughly a lower limit. Stiff vibrations are the harmonic ones above 1300 cm⁻¹, of the atoms around the reacting bonds alone. A slab's gap and edges are those of the whole thin slab at its k-points, surface states and underside included, so they aren't the material's own. Where a molecule has no bound empty level, its LUMO is a state of its box. The dipole is the whole cell's, and is positive where its positive end is on top. Bader's charges are from VASP's smooth valence density, in basins that critic2 found, and in tests lay up to 0.23 e from those of our DFT code (about 6% of Si's, and 10% of H's). Bader's charges are left out where their basins were doubtful, and on a slab with covalent bonds between like atoms, where their signs can mislead. Hirshfeld's are on another scale, and are usually several times smaller. ", "in_order": [{"state": "the surface before the step", "is": "a minimum", "lengths_Å": {"H101–Cl117": 3.72, "O97–H101": 0.97, "Si112–Cl117": 2.04}, "stiff_vibrations_per_cm": [3418, 3506], "bonded_neighbours_Å": {"O97": "H101 0.97, Si73 1.60", "H101": "O97 0.97", "Si112": "O105 1.62, O118 1.63, Cl117 2.04, Si114 2.33", "Cl117": "Si112 2.04"}, "bader_charges_e": {"O97": -1.54, "H101": 0.72, "Si112": 2.47, "Cl117": -0.75}, "hirshfeld_charges_e": {"O97": -0.31, "H101": 0.12, "Si112": 0.39, "Cl117": -0.1}, "gap_eV": {"r²SCAN+rVV10": 6.05, "HSE06-D3(BJ)": 6.85}, "band_edges_from_the_vacuum_eV": {"r²SCAN+rVV10": {"highest_filled": -7.73, "lowest_empty": -1.68}, "HSE06-D3(BJ)": {"highest_filled": -8.3, "lowest_empty": -1.45}}, "dipole_e_Å": -0.14}, {"state": "the arriving gas", "is": "a molecule of H₂O", "lengths_Å": {"O120–H121": 0.96}, "stiff_vibrations_per_cm": [1629, 3778, 3882], "bonded_neighbours_Å": {"O120": "H121 0.96, H122 0.96", "H121": "O120 0.96"}, "bader_charges_e": {"O120": -1.25, "H121": 0.62}, "hirshfeld_charges_e": {"O120": -0.31, "H121": 0.15}, "homo_lumo_gap_eV": {"r²SCAN+rVV10": 7.19, "HSE06-D3(BJ)": 7.95}}, {"state": "the adsorbed complex", "is": "a minimum off the path, the lowest that was found with the gas whole, which may lie at another site", "energy_eV": -0.78, "lengths_Å": {"O120–H121": 0.96, "O120–H103": 1.78, "H122–O108": 1.78}, "stiff_vibrations_per_cm": [1655, 3312, 3399, 3525, 3820], "bonded_neighbours_Å": {"H103": "O99 0.97", "O108": "H111 0.97, Si84 1.64", "O120": "H121 0.96, H122 0.98", "H121": "O120 0.96", "H122": "O120 0.98"}, "bader_charges_e": {"H103": 0.7, "O108": -1.49, "O120": -1.34, "H121": 0.67, "H122": 0.7, "sum over the atoms from the gas": 0.03}, "hirshfeld_charges_e": {"H103": 0.11, "O108": -0.26, "O120": -0.2, "H121": 0.19, "H122": 0.13}, "gap_eV": {"r²SCAN+rVV10": 6.04, "HSE06-D3(BJ)": 6.8}, "dipole_e_Å": 0.1}, {"state": "the path's start", "is": "a minimum", "energy_eV": 0.17, "lengths_Å": {"Si112–O120": 1.8, "H121–O97": 1.64, "H101–Cl117": 2.46, "O120–H121": 1.0, "O97–H101": 0.97, "Si112–Cl117": 2.27}}, {"state": "the saddle", "is": "a saddle", "lengths_Å": {"Si112–O120": 1.73, "H121–O97": 1.37, "H101–Cl117": 1.84, "O120–H121": 1.08, "O97–H101": 1.04, "Si112–Cl117": 2.89}, "angles_deg": {"H121–O120–Si112": 115, "Cl117–Si112–O120": 77, "O120–H121–O97": 164, "H101–O97–H121": 92, "O97–H101–Cl117": 154, "Si112–Cl117–H101": 80}, "stiff_vibrations_per_cm": [1604, 1925, 2487, 3085, 3600], "bonded_neighbours_Å": {"O97": "H101 1.04, Si73 1.63", "H101": "O97 1.04", "Si112": "O118 1.61, O105 1.65, O120 1.73, Si114 2.32", "Cl117": "none", "O120": "H122 1.00, H121 1.08, Si112 1.73", "H121": "O120 1.08"}, "bader_charges_e": {"O97": -1.49, "H101": 0.65, "Si112": 2.5, "Cl117": -0.72, "O120": -1.46, "H121": 0.69}, "hirshfeld_charges_e": {"O97": -0.24, "H101": 0.1, "Si112": 0.42, "Cl117": -0.32, "O120": -0.17, "H121": 0.12}, "gap_eV": {"r²SCAN+rVV10": 4.78, "HSE06-D3(BJ)": 5.6}, "dipole_e_Å": -0.62}, {"state": "the path's end", "is": "a minimum", "energy_eV": -0.49, "lengths_Å": {"Si112–O120": 1.65, "H121–O97": 0.99, "H101–Cl117": 1.35, "O120–H121": 1.66, "O97–H101": 1.54, "Si112–Cl117": 4.34}, "stiff_vibrations_per_cm": [2017, 3177, 3444, 3653], "bonded_neighbours_Å": {"O97": "H121 0.99, Si73 1.63", "H101": "Cl117 1.35", "Si112": "O118 1.61, O105 1.61, O120 1.65, Si114 2.33", "Cl117": "H101 1.35", "O120": "H122 0.98, Si112 1.65", "H121": "O97 0.99"}, "hirshfeld_charges_e": {"O97": -0.24, "H101": 0.08, "Si112": 0.44, "Cl117": -0.08, "O120": -0.26, "H121": 0.12}, "gap_eV": {"r²SCAN+rVV10": 5.93, "HSE06-D3(BJ)": 6.73}, "dipole_e_Å": -0.27}, {"state": "the surface after the step", "is": "a minimum", "lengths_Å": {"Si112–O120": 1.64, "H121–O97": 0.98, "O120–H121": 1.78}, "stiff_vibrations_per_cm": [3443, 3517, 3716], "bonded_neighbours_Å": {"O97": "H121 0.98, Si73 1.61", "Si112": "O118 1.61, O105 1.62, O120 1.64, Si114 2.32", "O120": "H122 0.98, Si112 1.64", "H121": "O97 0.98"}, "hirshfeld_charges_e": {"O97": -0.3, "Si112": 0.44, "O120": -0.27, "H121": 0.12}, "gap_eV": {"r²SCAN+rVV10": 5.9, "HSE06-D3(BJ)": 6.69}, "band_edges_from_the_vacuum_eV": {"r²SCAN+rVV10": {"highest_filled": -7.77, "lowest_empty": -1.86}, "HSE06-D3(BJ)": {"highest_filled": -8.37, "lowest_empty": -1.68}}, "dipole_e_Å": -0.33}, {"state": "the leaving gas", "is": "a molecule of HCl", "lengths_Å": {"H101–Cl117": 1.28}, "stiff_vibrations_per_cm": [2973], "bonded_neighbours_Å": {"H101": "Cl117 1.28", "Cl117": "H101 1.28"}, "bader_charges_e": {"H101": 0.28, "Cl117": -0.28}, "hirshfeld_charges_e": {"H101": 0.11, "Cl117": -0.11}, "homo_lumo_gap_eV": {"r²SCAN+rVV10": 7.8, "HSE06-D3(BJ)": 8.31}}]}, "structures": {"about": "Positions in Å of the reacting groups and the atoms that hold them, with the vacuum along +z. The slab is periodic in its plane, so two bonded atoms may be printed a cell apart. The minima and saddles are r²SCAN+rVV10's.", "the path's start": "Si73 4.96 7.34 12.41; O97 4.71 7.74 13.98; H101 5.41 7.70 14.66; O105 4.67 11.92 14.36; Si112 5.13 10.72 15.49; Si114 4.63 12.23 17.21; Cl117 5.53 8.91 16.81; O118 6.57 10.49 14.75; O120 3.62 9.83 15.06; H121 3.81 8.93 14.66; H122 2.92 10.33 14.56", "the saddle": "Si73 4.94 7.31 12.41; O97 4.62 7.70 13.96; H101 5.20 7.62 14.83; O105 4.76 12.01 14.39; Si112 5.08 10.72 15.37; Si114 4.54 11.64 17.44; Cl117 5.69 8.14 16.53; O118 6.54 10.32 14.83; O120 3.73 9.74 14.90; H121 3.98 8.81 14.42; H122 2.94 10.22 14.52", "the path's end": "Si73 4.91 7.35 12.33; O97 4.93 7.81 13.89; H101 5.77 7.25 15.05; O105 4.98 11.80 14.31; Si112 4.71 10.84 15.58; Si114 3.86 12.25 17.23; Cl117 6.56 6.95 16.11; O118 6.08 10.14 16.03; O120 3.60 9.69 15.18; H121 4.31 8.49 14.27; H122 2.75 10.04 14.82"}, "notes_on_the_results": {"doubts": ["The path's start lies 0.95 eV above the adsorbed complex. No path up to it was converged, so a higher saddle may lie there. Or a much easier way may start from that complex.", "Another proposed path, which might be lower, came to nothing in DFT. It reacted in another way first."]}, "run_times": ["search for the lowest product with the learned potential PET-MAD and D3(BJ), 3 runs (120 to 122 atoms): 482 to 588 s each on 16 vCPUs (AMD EPYC).", "first guesses at the step's saddles with the learned potential PET-MAD and D3(BJ), 3 runs (120 to 122 atoms): 309 to 576 s each on 16 vCPUs (AMD EPYC, Intel Xeon).", "relaxations with a learned potential, and not DFT, 4 runs (118 to 122 atoms): 27 to 37 s each on one shared H100.", "checks of the proposed structures with the learned potential PET-MAD and D3(BJ), 4 runs (120 to 122 atoms): 36 to 471 s each on 8 vCPUs (AMD EPYC, Intel Xeon).", "search for the step's paths with the learned potential PET-MAD and D3(BJ) (122 atoms): 5,788 s on 16 vCPUs (Intel Xeon).", "searches for saddles and their ends with a learned potential, and not DFT, 3 runs (122 atoms): 19 to 216 s each on one shared H100.", "single points of a molecule or a capped cluster in HSE06-D3(BJ), ωB97M-V, r²SCAN+rVV10, in a triple-zeta basis, in PySCF, 7 runs (2 to 19 atoms): 5 to 129 s each on 8 vCPUs (AMD EPYC).", "CCSD(T) of a molecule or a capped cluster in a triple-zeta basis, with MP2 in a quadruple-zeta one, in PySCF, 5 runs (16 to 19 atoms): 256 to 572 s each on 16 vCPUs (AMD EPYC, Intel Xeon).", "CCSD(T) of a molecule or a capped cluster in a triple-zeta basis, with MP2 in a quadruple-zeta one, in PySCF, 2 runs (2 to 3 atoms): 5 to 9 s each on 8 vCPUs (AMD EPYC)."]}